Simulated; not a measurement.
{"formula": "PuRu3B2", "space_group": "P6/mmm", "property": "magnetic ground state among collinear orders", "method": {"name": "r²SCAN", "program": "dft", "known_error": "On compounds of Ce, Yb and the actinides in our tests, it told rightly whether a magnet has a net moment or is an antiferromagnet in 29 of 41, and gave moments to 30 of 43 that have no magnetic order."}, "notes": ["The moments are spins alone, and a site's is that within a sphere whose radius is about 0.4 of its atom's shortest bond.", "The values with spin–orbit coupling rest on a further run, with no atom moved and the spins started along c. All the others leave it out.", "The polarisation is averaged over about 0.1 eV.", "A partly filled 5f shell has several states in r²SCAN, and a calculation can end in one that is up to 0.1 eV per atom above the lowest, with another gap and another ranking of the magnetic orders. In our tests, r²SCAN's volumes for metals with moments on plutonium ran from 6% too small to 10% too large.", "The moments on plutonium are the spins alone, without the orbital moment, which opposes the spin and is usually as large or larger. The real moments on plutonium, and their order, may be quite different, and in many such metals they vanish. With five 5f electrons plutonium's real moment is about 1 μB at most, and with six it is zero, so a larger spin here doesn't mean a larger real moment.", "The fillings of the 5f orbitals in these states weren't compared, so some of the difference between them may not be a coupling of the spins.", "DFT can miss strong correlation in the 5f bands of plutonium, so the real states at the Fermi level may be quite different.", "r²SCAN can give a metal moments that are too large, or that the real one lacks, and can choose the wrong order."], "caution": "Some of these results are doubtful; see the notes after them.", "structure": {"cell": {"a": 5.538, "c": 2.95}, "sites": [["Pu", "1a", 0, 0, 0], ["Ru", "3g", 0.5, 0, 0.5], ["B", "2c", "1/3", "2/3", 0]], "relaxed_in": "r²SCAN", "starting_structure": "a calculated one from the Materials Project"}, "values": {"magnetic_order": "ferromagnetic", "kind_of_order_is_decided_in_this_method": true, "net_moment_μB_per_formula_unit": 4.12, "magnetisation_T": 0.61, "site_moments_μB": {"Pu": 4.77, "Ru": -0.33}, "spin_polarisation_at_fermi_level_percent": 60, "with_spin_orbit": {"sizes_of_spin_moments_μB": {"Pu": 4.5, "Ru": 0.28}, "net_spin_moment_μB_per_formula_unit": 4.02}, "without_it_on_the_same_k_points": {"sizes_of_spin_moments_μB": {"Pu": 4.77, "Ru": 0.33}, "net_spin_moment_μB_per_formula_unit": 4.13}, "list_of_orders": [{"order": "parallel spins", "energy_meV_per_magnetic_atom": 0}, {"order": "spins opposed in none of the Pu–Pu pairs at 2.95 Å and 1/3 at 5.54 Å", "energy_meV_per_magnetic_atom": 31}, {"order": "spins opposed in none of the Pu–Pu pairs at 2.95 Å and 2/3 at 5.54 Å", "energy_meV_per_magnetic_atom": 47}, {"order": "spins opposed in all of the Pu–Pu pairs at 2.95 Å and 2/3 at 5.54 Å", "energy_meV_per_magnetic_atom": 61}]}, "ground_state": {"method": "r²SCAN", "program": "dft", "energy_above_hull_meV_per_atom": 0}, "notes_on_the_results": {"notes": ["By their coarse meshes of k-points, the list's energies can be several meV off.", "The opposed moments on Ru are too small to count in the order's name, and over 0.5 μB they would make it ferrimagnetic.", "This is the lowest state found from eight collinear starts. The list's distances and energies, per Pu, are from rougher runs with fewer k-points, on the structure relaxed from parallel spins. With the two compared states relaxed and with the full k-points, the best other state of short period lies 38 meV per Pu higher. An order that turns over less often, as with two layers up and two down, lies closer to parallel spins, at +26 meV per Pu with the full k-points, but isn't counted as the best other state. At least one more order whose period is longer than the shortest in its direction lies closer too, and isn't counted either. The list leaves out further states, from +66 up."]}}